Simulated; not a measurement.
{"formula": "Rb2KPu2O7", "space_group": "I4/mmm", "property": "relaxed structure and formation energy", "method": {"name": "r²SCAN", "program": "dft", "known_error": "On compounds of Pa to Cm in our tests, with or without rVV10, it missed over 50 measured formation enthalpies by 0.07 to 0.08 eV per atom and 147 volumes by 2.2% on average."}, "notes": ["A learned potential took the relaxation's first steps, and DFT finished it. No distortion of lower symmetry was looked for, except any that an order of spins or orbitals brings, so the crystal may be unstable against one.", "The values with spin–orbit coupling rest on a further run, with no atom moved and the spins started along c. All the others leave it out. With Pa to Cm we haven't tested the coupling's effect on the formation energy against measurement, and it can differ much between functionals and between programs.", "The hull is built from a list of measured and predicted phases of these elements, in the same method. Most of those were relaxed by a learned potential and then loosely by DFT, which in a few left the potential's cell as it was.", "In our tests the cohesive energies of Th to Cm missed by up to 1 eV per atom.", "The density takes Pu's mass number as 244.", "The states at the Fermi level are averaged over about 0.1 eV.", "A label such as O1 counts that element's sites, in the structure's order.", "The formation energy is relative to bcc Rb, bcc K, distorted δ-Pu (not its usual form, antiferromagnetic in r²SCAN, unlike the real metal) and O₂ molecules.", "Our list of phases has no other structure of this formula, so none was compared.", "A partly filled 5f shell has several states in r²SCAN, and a calculation can end in one that is up to 0.1 eV per atom above the lowest, with another gap and another ranking of the magnetic orders.", "The moments on plutonium are the spins alone, without the orbital moment, which opposes the spin and is usually as large or larger. The real moments on plutonium, and their order, may be quite different, or they may vanish.", "Plutonium has no stable isotope, so this crystal is radioactive.", "r²SCAN can give a metal moments that are too large, or that the real one lacks, and can choose the wrong order."], "caution": "Some of these results are doubtful; see the notes after them.", "values": {"formation_energy_eV_per_atom": -2.554, "energy_above_hull_meV_per_atom": 51, "cohesive_energy_eV_per_atom": 4.95, "band_gap_eV": 0.0, "states_at_fermi_level_per_eV_per_atom": 0.25, "unenhanced_sommerfeld_coefficient_mJ_per_K2_per_mol_of_atoms": 0.6, "density_g_per_cm3": 6.53, "volume_Å3_per_atom": 17.17, "magnetic_order": "antiferromagnetic", "kind_of_order_is_decided_in_this_method": true, "net_moment_μB_per_formula_unit": 0.0, "formation_energy_with_spin_orbit_eV_per_atom": -2.623, "band_gap_with_spin_orbit_eV": 0.0, "states_at_fermi_level_with_spin_orbit_per_eV_per_atom": 0.25, "dimensions_of_bonding": 3, "is_polar": false, "nearest_neighbours_Å": {"Pu–O": 1.93, "Rb–O": 2.92, "K–O": 2.97}, "neighbours": {"Rb": "9 O (1 at 2.92, 4 at 3.04 and 4 at 3.05 Å)", "K": "12 O (8 at 2.97 and 4 at 3.04 Å) [KO₁₂ cuboctahedron]", "Pu": "6 O (1 at 1.93, 1 at 2.10 and 4 at 2.15 Å) [PuO₆ octahedron, uneven bonds]", "O1": "2 Pu at 2.10 Å (180° apart) and 4 K at 3.04 Å", "O2": "1 Pu at 1.93 Å and 5 Rb (1 at 2.92 and 4 at 3.04 Å)", "O3": "2 Pu at 2.15 Å (178° apart), 2 K at 2.97 Å and 2 Rb at 3.05 Å"}, "shortest_distances_of_other_pairs_Å": {"K–Pu": 3.69, "Rb–Pu": 3.71}, "lowest_mixture_of_other_formulas": [{"formula": "Rb2PuO4", "space_group": "I4/mmm", "share_of_atoms": 0.583, "formation_energy_eV_per_atom": -2.46, "structure_is_from": "the Materials Project"}, {"formula": "K2PuO4", "space_group": "I4/mmm", "share_of_atoms": 0.292, "formation_energy_eV_per_atom": -2.475, "structure_is_from": "the Materials Project"}, {"formula": "PuO2", "space_group": "Fm-3m", "share_of_atoms": 0.125, "formation_energy_eV_per_atom": -3.581, "structure_is_from": "the Materials Project"}], "energy_above_that_mixture_meV_per_atom": 51}, "structure": {"cell": {"a": 4.295, "c": 22.346}, "sites": [["Rb", "4e", 0, 0, 0.1891], ["K", "2a", 0, 0, 0], ["Pu", "4e", 0, 0, 0.4062], ["O", "2b", 0, 0, 0.5], ["O", "4e", 0, 0, 0.3197], ["O", "8g", 0, 0.5, 0.092]], "relaxed_in": "r²SCAN", "before_relaxation": {"source": "a calculated one from the Alexandria database", "space_group": "I4/mmm", "cell": {"a": 4.305, "c": 22.744}, "sites": [["Rb", "4e", 0, 0, 0.1899], ["K", "2a", 0, 0, 0], ["Pu", "4e", 0, 0, 0.4069], ["O", "2b", 0, 0, 0.5], ["O", "4e", 0, 0, 0.3205], ["O", "8g", 0, 0.5, 0.0914]]}}, "notes_on_the_results": {"notes": ["Through its 6 O, Pu shares corners with 5 Pu (Pu–O–Pu 178 to 180°). That count leaves out Rb and K.", "A distortion to a lower symmetry strains the crystal by up to 0.2% and shifts atoms by up to 0.02 Å, which is averaged out in the structure that is given.", "r²SCAN puts the filled 5f levels of plutonium too high and the empty ones too low, which can close a gap. Such salts are usually insulators, so the real crystal may well have a gap."]}, "run_times": {"relaxation_and_ground_state": ["The learned potential PET-OMat, first guess at the structure, which DFT may not use (12 atoms): 7 s on 4 vCPUs (Intel Xeon).", "r²SCAN single point, 12 runs: from 10 s to 94 s (both of those: 12 atoms, 100 k-points, spin-polarised, light settings) on 4 vCPUs, summing to 6.7 min.", "r²SCAN single point, 21 runs (spin-polarised): from 14 s (12 atoms, 512 k-points) to 5.5 min (24 atoms, 240 k-points) on 16 vCPUs, summing to 29 min.", "r²SCAN single point (24 atoms, 240 k-points, spin-polarised): 5.7 min on 32 vCPUs (Intel Xeon).", "r²SCAN relaxation, 7 runs (spin-polarised): from 71 s (12 atoms, 243 k-points, 7 steps) to 15 min (24 atoms, 240 k-points, 6 steps) on 16 vCPUs (Intel Xeon), summing to 37 min.", "r²SCAN single point with band energies (12 atoms, 480 k-points, bands at 290 k-points, spin-polarised): 3.5 min on 16 vCPUs (Intel Xeon).", "r²SCAN single point with density of states (12 atoms, 100 k-points, 800-point k-mesh for the density of states, spin-polarised): 72 s on 16 vCPUs (Intel Xeon).", "r²SCAN+SOC single point with density of states (12 atoms, 100 k-points, 800-point k-mesh for the density of states): 11 min on 16 vCPUs (Intel Xeon).", "Together these used 25 vCPU-hours."]}}